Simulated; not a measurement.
{"formula": "UO3", "space_group": "P2_1", "property": "relaxed structure and ground state", "method": {"name": "BLYP", "program": "dft", "in_general": "The crystal is relaxed with density functional theory in a plane-wave PAW code, using BLYP, a GGA functional, with spin. DFT starts from a learned potential's guess (PET-MAD or PET-OMat) where that lies near the starting structure, and from the starting structure too where the guess goes far. A few collinear magnetic orders are tried wherever a moment survives, and the relaxation keeps the starting symmetry unless such an order lowers it. All this is at 0 K, for perfectly ordered crystals, without zero-point energy, spin–orbit coupling, a Hubbard U or long-range dispersion forces."}, "notes": ["Uranium has no stable isotope, so this crystal is radioactive."], "structure": {"cell": {"a": 4.26, "b": 14.376, "c": 11.237, "beta": 86.02}, "sites": [["U", "2a", -0.0744, 0, -0.024], ["U", "2a", 0.0601, 0.246, 0.3203], ["U", "2a", 0.2358, 0.2562, 0.8176], ["U", "2a", 0.4292, 0.5237, 0.6804], ["U", "2a", 0.4648, 0.9866, 0.6974], ["O", "2a", 0.0442, 0.3817, 0.9532], ["O", "2a", -0.0183, 0.123, 0.922], ["O", "2a", 0.0415, 0.4679, 0.257], ["O", "2a", 0.0862, 0.2389, 0.1609], ["O", "2a", 0.0687, 0.054, 0.3197], ["O", "2a", 0.0865, 0.7579, 0.2779], ["O", "2a", 0.0312, 0.2596, 0.4784], ["O", "2a", 0.4737, 0.5008, 0.4917], ["O", "2a", 0.4078, 0.3889, 0.7148], ["O", "2a", 0.438, 0.6662, 0.6658], ["O", "2a", 0.4283, 0.1208, 0.7149], ["O", "2a", 0.4632, 0.8478, 0.684], ["O", "2a", 0.3654, 0.5405, 0.8721], ["O", "2a", 0.4739, 0.753, 0.0739], ["O", "2a", 0.4421, 0.9814, 0.8975]], "relaxed_in": "BLYP", "starting_structure": "a calculated one from the Materials Project", "before_relaxation": {"space_group": "P2_1", "cell": {"a": 4.075, "b": 14.51, "c": 10.486, "beta": 97.48}, "sites": [["U", "2a", 0.0026, 0, 0.0014], ["U", "2a", 0.1602, 0.2358, 0.343], ["U", "2a", 0.2017, 0.252, 0.8015], ["U", "2a", 0.3447, 0.516, 0.6656], ["U", "2a", 0.3854, 0.9759, 0.6992], ["O", "2a", 0.0043, 0.3843, 0.9243], ["O", "2a", 0.0177, 0.1187, 0.939], ["O", "2a", 0.0927, 0.455, 0.2278], ["O", "2a", 0.0971, 0.2404, 0.1706], ["O", "2a", 0.1527, 0.0534, 0.3279], ["O", "2a", 0.1982, 0.7441, 0.2976], ["O", "2a", 0.2248, 0.2359, 0.516], ["O", "2a", 0.2964, 0.496, 0.472], ["O", "2a", 0.3094, 0.3791, 0.7009], ["O", "2a", 0.3385, 0.6628, 0.6505], ["O", "2a", 0.3519, 0.1046, 0.7177], ["O", "2a", 0.3561, 0.8448, 0.6577], ["O", "2a", 0.4229, 0.5304, 0.8604], ["O", "2a", 0.4525, 0.7546, 0.0733], ["O", "2a", 0.4613, 0.9755, 0.9102]]}}, "values": {"volume_Å3_per_atom": 17.16, "density_g_per_cm3": 6.92, "formation_energy_eV_per_atom": -3.159, "band_gap_eV": 1.78, "least_direct_gap_eV": 1.8, "magnetic_order": "none"}, "notes_on_the_results": {"notes": ["Relaxed UO₃: space group P2_1, 40 atoms in the primitive cell, 17.16 Å³ per atom, 6.92 g/cm³", "Neighbours: U1 has 6 O (2 at 1.88 to 1.89, 3 at 2.12 to 2.33 and 1 at 2.65 Å, the nearest two 167° apart). U2 has 7 O (2 at 1.78 to 1.79 and 5 at 2.41 to 2.76 Å, the nearest two 177° apart) [1 more O at 3.27 Å]. U3 has 6 O (2 at 1.80 and 4 at 2.32 to 2.46 Å, the nearest two 174° apart) [1 more O at 3.01 Å]. U4 and U5 have 6 O at 1.94 to 2.24 Å [UO₆ octahedron, uneven bonds, angles 75 to 107°]. O1, O2, O9 and O11 have 2 U (1 at 1.88 to 1.98 and 1 at 2.32 to 2.46 Å) (152 to 158° apart). O3 and O5 have 3 U (2 at 2.17 to 2.22 and 1 at 2.65 to 2.76 Å, the nearest two 150 to 157° apart). O4, O6, O7 and O14 have 1 U at 1.78 to 1.80 Å. O8 has 2 U at 2.13 and 2.14 Å (176° apart). O10 has 3 U (1 at 2.05, 1 at 2.41 and 1 at 2.44 Å). O12 has 3 U (1 at 2.00, 1 at 2.50 and 1 at 2.67 Å). O13 has 2 U at 2.12 and 2.17 Å (143° apart). O15 has 3 U (1 at 2.24, 1 at 2.31 and 1 at 2.33 Å). The shortest U–U distance is 3.76 Å.", "The strongest bonds, judged by their lengths, form a three-dimensional network, which would be layers without the U–O bonds of 2.38 Å or more.", "DFT ends in this structure both from the starting structure and from a learned potential's guess.", "Formation energy: −3.159 eV per atom, from α-U (space group Cmcm) and O₂ molecules.", "Magnetism: no moments survive from a start with parallel spins.", "Band gap (BLYP): 1.78 eV, indirect, from Γ to a point near k = (0.19, 0.03, 0.32). The least direct gap is 1.80 eV, at a point near k = (0.15, 0, 0.08). Spin–orbit coupling, which is left out, may narrow this gap, as it does those of UO₃'s forms by 0.4 to 1.0 eV (Wei et al., 2025). Here k is in the reciprocal axes of the conventional cell."]}, "run_times": {"this_calculation": ["The learned potential PET-OMat, first guess at the structure, which DFT may not use (40 atoms): 12 s on 4 vCPUs (Intel Xeon).", "BLYP single point, 3 runs (40 atoms): from 26 s (56 k-points) to 1.8 min (20 k-points, spin-polarised) on 16 vCPUs, summing to 3.1 min.", "BLYP relaxation, 4 runs (40 atoms): from 33 s (12 k-points, 2 steps) to 4.8 min (20 k-points, 13 steps) on 16 vCPUs, summing to 8.5 min.", "BLYP relaxation, unconverged (40 atoms, 12 k-points, 30 steps): 4.8 min on 16 vCPUs (AMD EPYC).", "BLYP single point with band energies, 2 runs (40 atoms, 20 k-points): 58 s (bands at 45 k-points) and 64 s (bands at 21 k-points) on 16 vCPUs.", "Together these used 4.9 vCPU-hours."]}}